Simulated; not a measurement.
{"formula": "Ca5In3", "space_group": "P-62m", "property": "relaxed structure and formation energy", "method": {"name": "r²SCAN", "program": "dft", "known_error": "On alloys and other crystals with few anions or none in our tests, it missed measured formation enthalpies by 0.05 eV per atom and volumes by 1.5% on average. Its competing phases and elements may have used any of our builds. Put on one zero, their energies agreed within 0.13 meV per atom in nine of ten, but about one magnetic run in fifty ended in another state."}, "notes": ["A learned potential took the relaxation's first steps, and DFT finished it. No distortion of lower symmetry was looked for, except any that an order of spins or orbitals brings, so the crystal may be unstable against one.", "The hull is built from a list of measured and predicted phases of these elements, in the same method. Most of those were relaxed by a learned potential and then loosely by DFT, which in a few left the potential's cell as it was.", "The states at the Fermi level are averaged over about 0.1 eV.", "A label such as Ca1 counts that element's sites, in the structure's order.", "The formation energy is relative to fcc Ca and tetragonal In."], "values": {"formation_energy_eV_per_atom": -0.467, "energy_above_hull_meV_per_atom": 31, "cohesive_energy_eV_per_atom": 2.67, "band_gap_eV": 0.0, "states_at_fermi_level_per_eV_per_atom": 0.24, "unenhanced_sommerfeld_coefficient_mJ_per_K2_per_mol_of_atoms": 0.58, "density_g_per_cm3": 3.75, "volume_Å3_per_atom": 30.17, "magnetic_order": "none", "dimensions_of_bonding": 3, "is_polar": false, "nearest_neighbours_Å": {"Ca–In": 3.33}, "neighbours": {"Ca1": "6 In at 3.33 Å and 5 Ca (3 at 3.43 and 2 at 3.44 Å)", "Ca2": "6 In (4 at 3.40 and 2 at 3.84 Å) and 6 Ca (2 at 3.43, 2 at 3.44 and 2 at 3.91 Å)", "In": "10 Ca (4 at 3.33, 4 at 3.40 and 2 at 3.84 Å) and 2 In at 3.44 Å"}, "lowest_mixture_of_other_formulas": [{"formula": "Ca2In", "space_group": "Pnma", "share_of_atoms": 0.75, "formation_energy_eV_per_atom": -0.468, "structure_is_from": "the Materials Project"}, {"formula": "CaIn", "space_group": "I4/mmm", "share_of_atoms": 0.25, "formation_energy_eV_per_atom": -0.586, "structure_is_from": "the Materials Project"}], "energy_above_that_mixture_meV_per_atom": 31}, "structure": {"cell": {"a": 9.004, "c": 3.437}, "sites": [["Ca", "2c", "1/3", "2/3", 0], ["Ca", "3f", 0.251, 0, 0], ["In", "3g", 0.6319, 0, 0.5]], "relaxed_in": "r²SCAN", "before_relaxation": {"source": "a calculated one from the Alexandria database", "space_group": "P-62m", "cell": {"a": 9.001, "c": 3.49}, "sites": [["Ca", "2c", "1/3", "2/3", 0], ["Ca", "3f", 0.2482, 0, 0], ["In", "3g", 0.6306, 0, 0.5]]}}, "notes_on_the_results": {"notes": ["Another structure of this formula, one built by analogy with a form of Ca₅Ga₃, in space group I4/mcm, lies 4 meV per atom below the crystal, which counts as a tie, and its volume is about 9% larger.", "No moments survive from a start with parallel spins."]}, "run_times": {"relaxation_and_ground_state": ["The learned potential PET-MAD, first guess at the structure, which DFT may not use (8 atoms): 10 s on 4 vCPUs (AMD EPYC).", "r²SCAN single point, 4 runs (8 atoms): from 11 s (160 k-points, light settings) to 21 s (63 k-points, spin-polarised) on 4 vCPUs (AMD EPYC), summing to 68 s.", "r²SCAN relaxation, 2 runs (8 atoms, 5 steps): 9 s (275 k-points) and 16 s (540 k-points) on 16 vCPUs (AMD EPYC).", "r²SCAN single point with band energies (8 atoms, 300 k-points, bands at 118 k-points): 12 s on 16 vCPUs (AMD EPYC).", "Together these used 15 vCPU-minutes."]}}